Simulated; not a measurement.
{"formula": "BaSn2O3", "space_group": "C2/c", "property": "point defect", "of": {"defect": "La on Ba's site"}, "method": {"name": "HSE06 supercell at one k-point, with the atoms held where r²SCAN left them after a search in PBEsol, and corrected for its size", "program": "VASP 6.6.1, with our DFT code for the band gap and the permittivities, and pydefect 0.10.1 for the correction"}, "notes": ["Charges from +1 to −1 were calculated, in a supercell of 48 atoms whose images lie 10.2 Å apart. There, at one mean-value k-point, away from Γ, VASP relaxed eleven defect structures with PBEsol, and then, with r²SCAN, the best at each charge that the defect held. A relaxation stops, often at its first step in the second functional, once it is predicted to gain under 4 meV more in the first or 8 meV in the second, and that gain is counted. One that runs out of steps may have up to 50 meV left. The size correction (after Kumagai and Oba) uses a static permittivity of 11 to 32 by axis.", "Only the nearest neighbours are listed, so longer bonds may be left out.", "The remaining notes are on the crystal's structure and ground state.", "The gap in r²SCAN is typically 20 to 30% too narrow, by our tests."], "caution": "Some of these results are doubtful; see the notes after them.", "structure": {"cell": {"a": 5.69, "b": 10.822, "c": 8.15, "beta": 90.79}, "sites": [["Ba", "4e", 0, 0.0126, 0.25], ["Sn", "8f", 0.0063, 0.3238, 0.5065], ["O", "4e", 0, 0.6283, 0.25], ["O", "8f", 0.1341, 0.1419, 0.5191]], "relaxed_in": "r²SCAN", "starting_structure": "a calculated one from the Open Quantum Materials Database"}, "values": {"host_band_gap_eV": 1.73, "stable_charges": [1, 0], "further_charges_may_be_stable": true, "transition_levels": [{"charges": "+1/0", "above_valence_band_eV": null, "below_conduction_band_eV": null}]}, "ground_state": {"method": "r²SCAN", "program": "our DFT code", "energy_above_hull_meV_per_atom": 83, "magnetic_order": "none"}, "notes_on_the_results": {"notes": ["VASP then ran HSE06 on three of the defect's structures and on the perfect cell, with the atoms held. Those are the states that were stable in r²SCAN or might become so, with any other spin that lay lowest in PBEsol but that neither of the two could hold, and the hybrid hasn't tested any other charge. The valence-band top is the perfect cell's highest level, moved by r²SCAN's step from its k-point to the true top, and the gap of 1.7 eV is HSE06's by our DFT code. These values leave out spin–orbit coupling, which hardly changes the ground state's gap.", "A carrier is widely spread in the hybrid. In so small a cell its exchange with itself and the size correction then make its level too deep, so that isn't settled.", "As the Fermi level rises through the gap, the defect's charge goes from +1 to 0. (+1/0) isn't settled, and came out 1.55 eV above the valence-band top and 0.18 eV below the conduction-band bottom. No negative state was found to be stable in the gap (though the crossing (0/−1) lies only 0.02 eV inside the conduction band).", "Counting from the valence-band top, the study from r²SCAN's energies, in the same gap, has (+1/0) at 1.59 eV.", "At a charge of +1, it has 6 O at 2.45 to 2.59 Å, where Ba had 6 O at 2.64 to 3.11 Å. At a charge of 0, with one unpaired electron and 77% of the atoms' spin on eight Sn, it has 6 O at 2.45 to 2.58 Å, where Ba had 6 O at 2.64 to 3.11 Å.", "At a charge of 0 a carrier has a wide orbital, which in so small a cell gains up to 0.13 eV too much by exchange with itself, so it may be bound that much less.", "Where La has a partly filled d or f shell, its levels are less sure, since its structures and spins come from semilocal functionals, and a hybrid too can misplace such a shell. At a charge of −1 the extra electrons spread widely from each of the search's usual starting structures that settled in PBEsol, whose conduction band lies too low. So four distorted starting structures were relaxed again at a k-point where that band lies 0.65 eV higher. None gave a settled structure with those electrons localised in the gap. A DX centre isn't ruled out.", "The remaining notes are on the crystal's structure and ground state.", "The crystal's relaxation began in space group P-1 with 12 atoms in the primitive cell, and ended within 0.03 Å of the higher symmetry of space group C2/c."], "on_the_method": {"known_error": "Twenty donors' levels were 0.13 eV from measured ones on average, but the eight deeper than 0.1 eV were 0.3 off and the worst 1.2."}}, "run_times": {"this_property": ["Our DFT code, r²SCAN single point (12 atoms, 48 k-points): 12 s on 4 vCPUs (AMD EPYC).", "Our DFT code, r²SCAN single point (12 atoms, 168 k-points): 12 s on 16 vCPUs (AMD EPYC).", "Our DFT code, HSE06 single point with band energies (12 atoms, 75 k-points, bands at 6 k-points): 6.8 min on 16 vCPUs (AMD EPYC).", "Our DFT code, r²SCAN single point with band energies (12 atoms, 80 k-points, bands at 4 k-points): 19 s on 4 vCPUs (AMD EPYC).", "Our DFT code, r²SCAN DFPT Γ-point phonons, permittivity and Born charges with their ground state (12 atoms, 75 k-points, further k-points of its own for the field's response): 69 s on 16 vCPUs (AMD EPYC).", "Our DFT code, r²SCAN DFPT Γ-point phonons with their ground state (12 atoms, 252 k-points): 1.8 min on 16 vCPUs (AMD EPYC).", "pydefect, finite-size charge corrections, 12 runs: 2 to 4 s each on 4 vCPUs (AMD EPYC), summing to 29 s.", "Its runs, timed or not, include those on the perfect crystal, and the semilocal search for the defect's structures."]}}